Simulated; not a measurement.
{"material": "amorphous SiO₂/largely crystalline HfO₂ with an oxide layer of 75% Sc and 25% Mo", "family": "dipole layers between amorphous silica and largely crystalline hafnia", "design": {"dopant": "Sc", "codopant": "Mo", "share": 25}, "added_cations_1e14_per_cm2": {"Mo": 1.81, "Sc": 5.44}, "method": "Learned potentials made this structure. NEP89 quenched the two films, and PET-MAD relaxed them, and then, with every mass set to 25 u, melted the middle of the stack at 5000 K, held it at 3200 K for 4.5 ps, cooled it to 1400 K in 9 ps and then to 100 K, and relaxed it. r²SCAN at 500 eV (PAW, Γ point, dipole correction) then relaxed it for up to 12 steps, towards 0.12 eV/Å. Atoms tagged 0 stayed where the potentials put them, and those tagged 2 moved as one body. The undoped stacks' and crystalline oxides' values were calculated beforehand in the DFT code, with the same PAW files. A threshold shift is the vacuum step of a blank, which is the same stack with a layer of HfO₂, less this stack's.", "check_against_measurements": "This method missed its check: for six elements, differences between mean shifts were 0.32 V off, where 0.25 was allowed and predicting no change gives 0.44. That supports a large change's direction, and not its size. The other quantities are unchecked. No measured shift was compared for Mo. Measured with Sc alone, in other stacks: −0.05 V for a whole film of its oxide, with fixed charge taken out (Adachi et al., ECS Transactions 11(4), 157, 2007).", "limits": "There is no silicon channel, gate metal or fixed charge, and the layer was put at the interface by hand. The potentials have no explicit long-range electrostatics. PET-MAD's energies favour large dipoles more than r²SCAN's do, so it probably exaggerates differences between layers. The slab's free faces can set its gap. The melt's height is fixed by an assumed volume for each oxide, which the added thickness mostly repeats.", "note": "This is one small glass. Its step scatters from glass to glass by 0.6 to 1.2 V, depending on the layer, so only the mean of many is a prediction. A state's shares are as the DFT code divides it among the atoms, and another division would give other shares.", "zero_of_the_shifts": "The blank only adds HfO₂ to HfO₂, which should shift nothing, yet its vacuum step lies 0.26 ± 0.05 V from that of the stack with no layer, for an unknown cause. So the zero of these shifts is unsure by about that much, and those from the blank were mostly more negative than the measured ones. This layer's mean shift is negative from the blank and positive from the stack with no layer, so the calculation doesn't show which way it moves a threshold.", "threshold_shift_of_all_cells_V": {"mean": -0.052, "standard_error": 0.078, "cells": 125, "mean_from_the_stack_with_no_layer": 0.204}, "r2SCAN": {"vacuum_step_hafnia_less_silica_eV": -0.426, "slab_gap_eV": 2.033, "highest_filled_state_shares": {"O": 0.95, "Si": 0.0, "Hf": 0.05, "Sc": 0.0, "Mo": 0.0}, "lowest_empty_state_shares": {"O": 0.41, "Si": 0.0, "Hf": 0.02, "Sc": 0.02, "Mo": 0.55}, "threshold_shift_V": -1.2, "largest_force_left_eV_per_angstrom": 0.1, "dopants": {"Mo": {"effective_coordination_number": 4.44, "oxygen_bond_angstrom": 1.827, "share_of_its_oxygens_on_Si": 0.11, "share_of_its_oxygens_on_Hf": 0.56}, "Sc": {"effective_coordination_number": 5.08, "oxygen_bond_angstrom": 2.085, "share_of_its_oxygens_on_Si": 0.37, "share_of_its_oxygens_on_Hf": 0.67}}, "Si_O_Si_bridges": 43, "oxygens_on_one_Si": 10, "O_O_bonds": 0}, "structure_from_the_learned_potentials": {"cell_angstrom": [10.5, 10.5, 29.0], "elements": "O Si O O O O O O O O O O O Si Si Si O O Si Si O O O O Si Si O Si Si O Si O Si O O O O Si O Si Si O O O Si O O O O O Si O O O O O O O Si O Si O Si O O Si Si Si Si O O O O Hf O O O Hf O O O Hf O O Hf O O Hf Hf O O Hf O O O O Hf O O O O Hf Hf O Hf O Hf Hf O Hf O O O Hf O O Hf O O Hf O O O Hf Hf O Hf O O O O Hf Hf O O Hf O O O O O Hf O O O O Sc Sc Mo O O O Mo O O Sc Sc O O Sc O O Sc O O O O", "tags": "10011000111011110011001000001110011011000111110101101001111000011100110012112122211122112221111112212122222121121222112122112111221221122111222111111111111111111111111", "positions_angstrom": [[2.584, 2.376, 14.468], [8.002, 7.991, 5.987], [7.133, 3.147, 7.358], [7.84, 6.612, 9.441], [4.564, 0.709, 12.867], [8.863, 3.274, 5.45], [6.727, 7.056, 5.6], [1.797, 2.548, 8.437], [0.609, 7.445, 13.03], [5.193, 8.738, 13.122], [5.806, 6.294, 12.529], [3.029, 1.208, 6.523], [10.08, 10.023, 11.993], [7.586, 1.459, 11.181], [0.155, 4.859, 11.142], [5.238, 7.251, 13.738], [7.755, 9.486, 5.325], [6.931, 1.698, 5.101], [4.824, 5.405, 11.613], [4.166, 9.735, 12.372], [6.109, 5.636, 7.733], [7.339, 0.576, 7.462], [1.193, 6.004, 10.535], [2.779, 5.827, 8.339], [5.842, 5.8, 6.146], [6.678, 1.872, 8.228], [9.803, 2.257, 7.906], [6.895, 0.259, 5.903], [4.185, 8.813, 9.398], [6.057, 7.046, 15.066], [9.549, 6.906, 12.911], [10.271, 7.116, 8.118], [10.006, 3.238, 6.587], [0.9, 1.4, 12.841], [6.61, 2.099, 12.239], [5.298, 10.439, 5.905], [3.93, 4.427, 12.534], [5.818, 1.492, 13.508], [10.113, 4.796, 7.033], [2.876, 5.554, 6.739], [8.895, 7.682, 8.777], [7.179, 1.991, 9.728], [9.43, 5.704, 11.773], [5.335, 7.645, 9.275], [8.783, 9.233, 11.342], [7.598, 10.322, 11.208], [8.03, 8.326, 7.572], [3.55, 6.332, 11.018], [1.516, 6.285, 6.154], [2.638, 9.428, 12.752], [10.429, 1.097, 11.633], [4.183, 9.732, 8.071], [4.409, 9.653, 10.75], [0.881, 2.665, 5.938], [4.234, 6.1, 6.015], [9.286, 8.761, 9.89], [3.91, 2.944, 16.599], [2.684, 8.131, 9.459], [2.52, 6.557, 9.748], [3.01, 3.944, 6.546], [10.464, 6.344, 6.694], [6.355, 4.455, 5.331], [4.367, 0.51, 7.108], [0.892, 4.257, 12.465], [0.484, 1.179, 10.122], [6.252, 6.287, 9.199], [2.219, 2.569, 6.857], [7.271, 3.165, 5.745], [0.353, 2.449, 9.137], [5.699, 5.151, 10.253], [9.401, 7.14, 5.688], [5.075, 1.674, 8.011], [9.487, 8.432, 17.737], [9.194, 10.171, 23.471], [2.994, 8.296, 15.696], [0.074, 10.103, 20.016], [5.694, 8.707, 22.078], [0.556, 3.136, 18.19], [2.194, 0.93, 21.891], [2.195, 3.456, 22.079], [7.445, 0.964, 23.847], [9.228, 8.531, 19.715], [5.576, 2.263, 18.398], [2.44, 9.707, 18.479], [7.443, 7.589, 22.367], [3.942, 6.215, 23.838], [7.642, 1.319, 17.104], [0.71, 2.995, 14.213], [2.195, 10.172, 23.472], [3.945, 9.023, 23.898], [9.192, 0.925, 21.888], [4.04, 9.021, 17.609], [10.187, 1.082, 17.783], [0.486, 7.374, 20.181], [4.098, 5.095, 19.622], [5.17, 9.796, 18.983], [5.853, 1.929, 16.258], [3.944, 0.965, 23.842], [2.194, 8.705, 22.08], [4.031, 5.523, 16.212], [5.695, 6.181, 21.886], [2.531, 1.355, 16.263], [3.944, 2.34, 22.372], [9.194, 3.45, 22.082], [5.694, 4.924, 23.468], [7.441, 3.775, 23.897], [3.943, 7.591, 22.369], [9.24, 0.668, 16.07], [7.443, 9.023, 23.894], [5.645, 6.596, 19.705], [3.915, 1.81, 20.25], [0.446, 3.772, 23.897], [0.547, 2.136, 20.197], [5.695, 10.174, 23.471], [9.196, 8.702, 22.079], [0.442, 6.213, 23.847], [9.196, 1.218, 19.655], [3.84, 7.548, 20.262], [9.198, 6.174, 21.886], [1.896, 0.528, 19.829], [2.188, 6.179, 21.888], [3.945, 3.774, 23.897], [1.92, 5.172, 14.707], [2.283, 6.294, 19.75], [0.444, 7.585, 22.372], [7.472, 7.539, 20.233], [5.856, 0.855, 19.824], [0.583, 6.8, 16.194], [0.445, 9.022, 23.899], [7.444, 6.216, 23.839], [3.666, 6.735, 13.926], [2.194, 4.923, 23.47], [7.443, 2.337, 22.373], [6.596, 3.832, 16.48], [5.318, 7.383, 17.851], [0.445, 2.337, 22.371], [5.694, 3.457, 22.077], [9.204, 3.316, 18.73], [4.25, 0.268, 16.452], [1.729, 4.558, 18.863], [5.697, 0.931, 21.89], [9.194, 4.922, 23.471], [0.442, 0.962, 23.843], [9.324, 9.157, 15.253], [10.424, 3.78, 9.978], [6.634, 5.236, 18.7], [6.197, 5.883, 16.674], [2.195, 5.991, 12.815], [9.434, 7.496, 16.117], [9.067, 1.961, 11.606], [9.528, 2.052, 14.737], [5.314, 2.768, 14.37], [2.592, 6.612, 15.982], [8.507, 8.033, 12.342], [9.091, 6.547, 14.398], [7.297, 3.464, 18.362], [3.792, 3.974, 14.713], [0.943, 3.074, 16.257], [2.239, 1.864, 18.266], [3.781, 3.315, 18.739], [6.655, 0.759, 14.676], [7.92, 10.174, 19.643], [1.004, 9.691, 13.679], [8.221, 6.43, 16.773], [2.593, 6.988, 17.78], [7.435, 2.196, 20.235], [1.085, 0.191, 15.403]]}, "structure_after_r2SCAN": {"cell_angstrom": [10.5, 10.5, 29.0], "elements": "O Si O O O O O O O O O O O Si Si Si O O Si Si O O O O Si Si O Si Si O Si O Si O O O O Si O Si Si O O O Si O O O O O Si O O O O O O O Si O Si O Si O O Si Si Si Si O O O O Hf O O O Hf O O O Hf O O Hf O O Hf Hf O O Hf O O O O Hf O O O O Hf Hf O Hf O Hf Hf O Hf O O O Hf O O Hf O O Hf O O O Hf Hf O Hf O O O O Hf Hf O O Hf O O O O O Hf O O O O Sc Sc Mo O O O Mo O O Sc Sc O O Sc O O Sc O O O O", "tags": "10011000111011110011001000001110011011000111110101101001111000011100110012112122211122112221111112212122222121121222112122112111221221122111222111111111111111111111111", "positions_angstrom": [[2.752, 2.348, 14.42], [8.002, 7.991, 5.987], [7.133, 3.147, 7.358], [7.85, 6.614, 9.44], [4.636, 0.75, 12.851], [8.863, 3.274, 5.45], [6.727, 7.056, 5.6], [1.797, 2.548, 8.437], [0.646, 7.459, 12.912], [5.264, 8.804, 13.152], [5.812, 6.383, 12.513], [3.029, 1.208, 6.523], [10.114, 10.056, 11.99], [7.638, 1.496, 11.159], [0.19, 4.875, 11.136], [5.267, 7.309, 13.758], [7.755, 9.486, 5.325], [6.931, 1.698, 5.101], [4.868, 5.432, 11.628], [4.238, 9.771, 12.37], [6.109, 5.636, 7.733], [7.339, 0.576, 7.462], [1.178, 6.024, 10.48], [2.779, 5.827, 8.339], [5.842, 5.8, 6.146], [6.678, 1.872, 8.228], [9.803, 2.257, 7.906], [6.895, 0.259, 5.903], [4.206, 8.818, 9.405], [6.112, 7.08, 15.073], [9.584, 6.932, 12.848], [10.271, 7.116, 8.118], [10.006, 3.238, 6.587], [0.952, 1.441, 12.852], [6.646, 2.136, 12.2], [5.298, 10.439, 5.905], [4.039, 4.451, 12.594], [5.923, 1.487, 13.483], [10.113, 4.796, 7.033], [2.876, 5.554, 6.739], [8.895, 7.682, 8.777], [7.218, 2.024, 9.708], [9.448, 5.701, 11.752], [5.349, 7.647, 9.266], [8.826, 9.269, 11.319], [7.648, 10.362, 11.172], [8.03, 8.326, 7.572], [3.544, 6.284, 11.022], [1.516, 6.285, 6.154], [2.708, 9.459, 12.735], [10.47, 1.135, 11.655], [4.183, 9.732, 8.071], [4.47, 9.663, 10.746], [0.881, 2.665, 5.938], [4.234, 6.1, 6.015], [9.31, 8.78, 9.864], [4.116, 2.898, 16.608], [2.714, 8.132, 9.486], [2.529, 6.556, 9.752], [3.01, 3.944, 6.546], [10.464, 6.344, 6.694], [6.355, 4.455, 5.331], [4.367, 0.51, 7.108], [0.963, 4.297, 12.449], [0.494, 1.19, 10.129], [6.264, 6.289, 9.2], [2.219, 2.569, 6.857], [7.271, 3.165, 5.745], [0.355, 2.454, 9.14], [5.726, 5.165, 10.263], [9.401, 7.14, 5.688], [5.075, 1.674, 8.011], [9.853, 8.244, 17.745], [9.555, 9.936, 23.528], [3.334, 8.175, 16.036], [0.501, 9.868, 20.022], [6.055, 8.473, 22.134], [0.878, 2.934, 18.302], [2.555, 0.696, 21.948], [2.556, 3.221, 22.136], [7.806, 0.73, 23.903], [9.61, 8.298, 19.75], [5.868, 2.235, 18.412], [3.108, 9.412, 18.755], [7.804, 7.354, 22.424], [4.304, 5.98, 23.895], [7.898, 1.361, 17.054], [0.912, 3.06, 14.262], [2.556, 9.938, 23.529], [4.306, 8.788, 23.955], [9.553, 0.69, 21.944], [4.583, 9.036, 17.577], [10.448, 0.945, 17.836], [0.857, 7.142, 20.251], [4.478, 4.923, 19.573], [5.929, 9.839, 18.696], [6.075, 1.897, 16.238], [4.306, 0.73, 23.899], [2.556, 8.471, 22.137], [4.238, 5.482, 16.132], [6.056, 5.947, 21.942], [2.763, 1.319, 16.206], [4.305, 2.105, 22.428], [9.555, 3.216, 22.139], [6.055, 4.69, 23.524], [7.802, 3.54, 23.954], [4.304, 7.357, 22.426], [9.51, 0.697, 16.101], [7.804, 8.788, 23.951], [6.01, 6.409, 19.736], [4.241, 1.618, 20.282], [0.807, 3.537, 23.954], [0.902, 1.907, 20.256], [6.056, 9.939, 23.528], [9.557, 8.467, 22.136], [0.803, 5.978, 23.904], [9.556, 0.998, 19.74], [4.191, 7.303, 20.34], [9.559, 5.94, 21.943], [2.275, 0.295, 19.892], [2.55, 5.945, 21.945], [4.306, 3.54, 23.954], [2.057, 5.051, 14.702], [2.626, 6.062, 19.844], [0.805, 7.351, 22.429], [7.84, 7.328, 20.284], [6.14, 0.829, 19.844], [0.823, 7.081, 15.794], [0.806, 8.787, 23.955], [7.805, 5.981, 23.895], [3.665, 6.869, 13.926], [2.555, 4.689, 23.527], [7.804, 2.103, 22.429], [6.824, 3.796, 16.443], [5.544, 7.245, 17.917], [0.806, 2.102, 22.428], [6.055, 3.222, 22.133], [9.534, 3.191, 18.796], [4.502, 0.271, 16.391], [2.107, 4.215, 19.144], [6.058, 0.696, 21.947], [9.555, 4.688, 23.528], [0.803, 0.728, 23.899], [9.382, 9.24, 15.276], [10.445, 3.784, 9.982], [7.01, 5.146, 18.636], [6.439, 5.817, 16.643], [2.233, 6.026, 12.859], [9.602, 7.552, 16.045], [9.106, 1.994, 11.621], [9.746, 2.144, 14.824], [5.482, 2.757, 14.379], [2.756, 6.512, 16.041], [8.53, 8.057, 12.295], [9.152, 6.609, 14.346], [7.648, 3.35, 18.295], [3.96, 3.936, 14.698], [1.236, 2.978, 16.344], [2.53, 1.577, 18.259], [4.041, 3.162, 18.752], [6.798, 0.735, 14.603], [8.401, 9.927, 19.656], [1.069, 9.698, 13.65], [8.426, 6.429, 16.695], [2.403, 6.421, 17.758], [7.774, 1.987, 20.26], [1.264, 0.152, 15.378]]}, "run_times": ["melt and quench of 2 cells with the learned potential PET-MAD, 64 runs (167 atoms): 2,486 to 5,265 s each on 4 vCPUs (AMD EPYC, Intel Xeon).", "r²SCAN relaxation, 127 runs (167 atoms): 100 to 968 s each on 16 vCPUs (AMD EPYC, Intel Xeon).", "HSE06 single point, 4 runs (167 atoms): 435 to 449 s each on 16 vCPUs (AMD EPYC)."]}